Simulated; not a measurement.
{"formula": "Zn2P2S6", "space_group": "C2/m", "property": "relaxed structure and ground state", "method": {"name": "revPBE+D3", "program": "dft", "in_general": "The crystal is relaxed with density functional theory in a plane-wave PAW code, using revPBE+D3, with spin. That is revPBE, a GGA functional, with the D3(BJ) correction for dispersion forces. DFT starts from a learned potential's guess (PET-MAD or PET-OMat) where that lies near the starting structure, and from the starting structure too where the guess goes far. A few collinear magnetic orders are tried wherever a moment survives, and the relaxation keeps the starting symmetry unless such an order lowers it. All this is at 0 K, for perfectly ordered crystals, without zero-point energy, spin–orbit coupling or a Hubbard U."}, "notes": ["Its formula, as written here, counts as 2 formula units."], "values": {"volume_Å3_per_atom": 18.63, "density_g_per_cm3": 3.43, "formation_energy_eV_per_atom": -0.458, "band_gap_eV": 2.19, "least_direct_gap_eV": 2.38, "magnetic_order": "none"}, "structure": {"cell": {"a": 5.887, "b": 10.201, "c": 6.499, "beta": 107.38}, "sites": [["Zn", "4g", 0, 0.168, 0], ["P", "4i", 0.4414, 0, 0.8229], ["S", "4i", 0.2495, 0, 0.2568], ["S", "8j", 0.2525, 0.3328, 0.2598]], "relaxed_in": "revPBE+D3", "starting_structure": "a calculated one from the Materials Project", "before_relaxation": {"space_group": "C2/m", "cell": {"a": 6.011, "b": 10.41, "c": 7.493, "beta": 105.37}, "sites": [["Zn", "4g", 0, 0.167, 0], ["P", "4i", 0.4493, 0, 0.847], ["S", "4i", 0.245, 0, 0.2236], ["S", "8j", 0.2384, 0.3355, 0.2238]]}}, "notes_on_the_results": {"notes": ["Relaxed Zn₂P₂S₆ (its formula unit is taken as ZnPS₃): space group C2/m, 10 atoms in the primitive cell, 18.63 Å³ per atom, 3.43 g/cm³", "Neighbours: Zn has 6 S (4 at 2.53 and 2 at 2.54 Å) [ZnS₆ octahedron, angles 84 to 97°]. P has 3 S (2 at 2.03 and 1 at 2.04 Å) and 1 P at 2.20 Å. S1 has 1 P at 2.04 Å and 2 Zn at 2.53 Å. S2 has 1 P at 2.03 Å and 2 Zn at 2.53 and 2.54 Å. The shortest Zn–Zn distance is 3.39 Å.", "The strongest bonds, judged by their lengths, form layers, and the shortest contact between those is P–S at 3.51 Å.", "Formation energy: −0.458 eV per atom, from hcp Zn (space group P6_3/mmc), black P (space group Cmce; measured enthalpies usually start from red P or else from white P, which lies higher) and orthorhombic S₈ (space group Fddd).", "Magnetism: no moments survive from a start with parallel spins.", "Band gap (revPBE+D3): 2.19 eV, indirect, from a point near k = (0.34, 0.97, −0.4) to Γ. The least direct gap is 2.38 eV, at a point near k = (0.28, 1, −0.32). Here k is in the reciprocal axes of the conventional cell."]}, "run_times": {"this_calculation": ["revPBE+D3 single point (10 atoms, 48 k-points, spin-polarised): 8 s on 4 vCPUs (AMD EPYC).", "revPBE+D3 relaxation, 2 runs (10 atoms): 9 s (60 k-points, 5 steps) and 10 s (48 k-points, 9 steps) on 4 vCPUs (AMD EPYC).", "revPBE+D3 relaxation (10 atoms, 245 k-points, 2 steps): 8 s on 16 vCPUs (AMD EPYC).", "revPBE+D3 single point with band energies, 4 runs (10 atoms, 60 k-points): from 4 s (bands at 17 k-points) to 10 s (bands at 119 k-points) on 4 vCPUs (AMD EPYC), summing to 25 s.", "s-dftd3, D3 dispersion energies at several volumes (10 atoms): 1 s on 4 vCPUs (Intel Xeon).", "Together these used 5.7 vCPU-minutes."]}}